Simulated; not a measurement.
{"formula": "Sc3Pt4", "space_group": "R-3", "property": "orbital make-up of the electronic states", "method": {"name": "r²SCAN, with Löwdin's projections of the states", "program": "our DFT code", "known_error": "In our tests on 61 crystals, our DFT code and VASP agreed within 0.05 eV on a centre and 1 point on a share nine times in ten, but another choice of orbitals often changes a share by 10 to 60% of itself, and typically moves a centre by 0.1 eV, or by 0.3 for an early metal's d and 0.7 for a metal's p."}, "notes": ["Our DFT code projects the states on free atoms' orbitals, made orthogonal by Löwdin's method, and our own script averages over energy, so counts and shares are approximate.", "A shell's centre is the mean energy of the middle 80% of its filled states, over all its element's atoms, and its marks are the means around their 10% and 90% points. Its count includes its share of the bonds, so a formally empty shell has one too.", "Energies are from the Fermi level, and states are counted down to −12 eV, or −17 for Sc 3d. A shell may have gaps between its marks, so its centre is a mean and needn't be a level. Weight in a distant band can pull a mark far out, and the centre too.", "Densities of states are of both spins, and are converged to about 5%, except beside narrow peaks and in dips. Those at the Fermi level are averaged over about 0.1 eV, so beside a steep edge they take in its tail.", "The rest of the states lies in shells that aren't named, such as most elements' outer s, or in no orbital, as between the atoms. Most metals' empty p shells aren't projected on, so their neighbours' counts and shares take in part of that weight.", "The d shell of Sc is wide enough to take in part of the neighbours' states, so its weight in the filled states and at the Fermi level can be too high.", "These states are calculated without spin–orbit coupling, which would split Pt 5d."], "values": {"filled_shells": {"Sc 3d": {"electrons_per_atom": 1.8, "centre_eV": -3.05, "lower_mark_eV": -5.3, "upper_mark_eV": -0.5}, "Pt 5d": {"electrons_per_atom": 9.1, "centre_eV": -3.56, "lower_mark_eV": -5.1, "upper_mark_eV": -1.8}}, "states_at_the_fermi_level_per_eV_per_atom": 0.4, "mean_states_per_eV_per_atom_in_ranges_from_the_fermi_level": {"−1.5 to 0 eV": 0.43, "−0.3 to 0 eV": 0.39, "0 to 0.3 eV": 0.49, "0 to 1.5 eV": 0.62}, "shares_at_the_fermi_level_percent": {"Sc 3d": 48, "Pt 5d": 18, "the rest": 35}, "states_at_the_fermi_level_per_eV_per_atom_of_its_element": {"Sc 3d": 0.44, "Pt 5d": 0.12}}, "structure": {"cell": {"a": 12.363, "c": 5.536}, "sites": [["Sc", "18f", 0.0416, 0.2147, 0.2309], ["Pt", "3a", 0, 0, 0], ["Pt", "3b", 0, 0, 0.5], ["Pt", "18f", 0.0486, 0.2626, 0.7156]], "relaxed_in": "r²SCAN", "starting_structure": "a calculated one from the Alexandria database"}, "ground_state": {"method": "r²SCAN", "program": "our DFT code", "energy_above_hull_meV_per_atom": 4, "magnetic_order": "none"}, "notes_on_the_results": {"notes": ["Within 1.5 eV of the Fermi level the density of states, per eV and atom and averaged over about 0.1 eV, is highest (0.89) at +1.35 eV. Within 1.5 eV of the Fermi level it is lowest (0.34) at −0.55 eV."]}, "run_times": {"this_property": ["Our DFT code, r²SCAN single point with density of states (14 atoms, 7×7×7 k-mesh, 14×14×14 k-mesh for the density of states): 73 s on 16 vCPUs (AMD EPYC)."]}}